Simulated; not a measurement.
{"formula": "YRhGa4", "space_group": "Pmma", "property": "relaxed structure and formation energy", "method": {"name": "r²SCAN", "program": "dft", "known_error": "On alloys and other crystals with few anions or none in our tests, it missed measured formation enthalpies by 0.05 eV per atom and volumes by 1.5% on average. Its competing phases and elements may have used any of our builds. Put on one zero, their energies agreed within 0.13 meV per atom in nine of ten, but about one magnetic run in fifty ended in another state."}, "notes": ["A learned potential took the relaxation's first steps, and DFT finished it. No distortion of lower symmetry was looked for, except any that an order of spins or orbitals brings, so the crystal may be unstable against one.", "The hull is built from a list of measured and predicted phases of these elements, in the same method. Most of those were relaxed by a learned potential and then loosely by DFT, which in a few left the potential's cell as it was.", "In our tests the cohesive energies of 22 transition metals missed by 0.4 eV per atom on average, and a compound carries its elements' errors in proportion.", "The states at the Fermi level are averaged over about 0.1 eV.", "A label such as Ga1 counts that element's sites, in the structure's order.", "The formation energy is relative to hcp Y (ferromagnetic in r²SCAN, unlike the real metal; the moments lower that metal by about 40 meV per Y atom), fcc Rh and α-Ga.", "Our list of phases has no other structure of this formula, so none was compared."], "structure": {"cell": {"a": 7.683, "b": 4.061, "c": 6.802}, "sites": [["Y", "2e", 0.25, 0, 0.3681], ["Rh", "2e", 0.25, 0, 0.7987], ["Ga", "2a", 0, 0, 0], ["Ga", "2f", 0.25, 0.5, 0.05], ["Ga", "4j", 0.0647, 0.5, 0.6763]], "relaxed_in": "r²SCAN", "before_relaxation": {"source": "a calculated one from the Alexandria database", "space_group": "Pmma", "cell": {"a": 7.7, "b": 4.09, "c": 6.913}, "sites": [["Y", "2e", 0.25, 0, 0.3688], ["Rh", "2e", 0.25, 0, 0.7938], ["Ga", "2a", 0, 0, 0], ["Ga", "2f", 0.25, 0.5, 0.0504], ["Ga", "4j", 0.0612, 0.5, 0.6773]]}}, "values": {"formation_energy_eV_per_atom": -0.643, "energy_above_hull_meV_per_atom": 90, "cohesive_energy_eV_per_atom": 4.13, "band_gap_eV": 0.0, "states_at_fermi_level_per_eV_per_atom": 0.32, "unenhanced_sommerfeld_coefficient_mJ_per_K2_per_mol_of_atoms": 0.76, "density_g_per_cm3": 7.36, "volume_Å3_per_atom": 17.69, "magnetic_order": "none", "dimensions_of_bonding": 3, "is_polar": false, "nearest_neighbours_Å": {"Rh–Ga": 2.36, "Ga–Ga": 2.6, "Y–Rh": 2.93}, "neighbours": {"Y": "1 Rh at 2.93 Å and 12 Ga at 2.97 to 3.25 Å", "Rh": "8 Ga (2 at 2.36, 4 at 2.62 and 2 at 2.65 Å) and 1 Y at 2.93 Å", "Ga1": "2 Rh at 2.36 Å (180° apart), 8 Ga (4 at 2.82 and 4 at 3.04 Å) and 2 Y at 3.16 Å [cuboctahedron]", "Ga2": "2 Rh at 2.65 Å, 8 Ga (4 at 2.82, 2 at 2.91 and 2 at 3.05 Å) and 2 Y at 2.97 Å [distorted cuboctahedron]", "Ga3": "6 Ga at 2.60 to 3.05 Å, 2 Rh at 2.62 Å and 4 Y (2 at 3.17 and 2 at 3.25 Å)"}, "lowest_mixture_of_other_formulas": [{"formula": "Y2Rh3Ga9", "space_group": "Cmcm", "share_of_atoms": 0.518, "formation_energy_eV_per_atom": -0.766, "structure_is_from": "the Materials Project"}, {"formula": "Y4Rh3Ga16", "space_group": "P4/mmm", "share_of_atoms": 0.426, "formation_energy_eV_per_atom": -0.686, "structure_is_by_analogy": true}, {"formula": "YGa2", "space_group": "P6/mmm", "share_of_atoms": 0.056, "formation_energy_eV_per_atom": -0.773, "structure_is_from": "the Materials Project"}], "energy_above_that_mixture_meV_per_atom": 90}, "notes_on_the_results": {"notes": ["No lower state came from starting with parallel or opposed spins."]}, "run_times": {"relaxation_and_ground_state": ["The learned potential PET-MAD, first guess at the structure, which DFT may not use (12 atoms): 10 s on 4 vCPUs (Intel Xeon).", "r²SCAN single point, 7 runs (12 atoms): from 13 s (192 k-points, light settings) to 30 s (168 k-points, spin-polarised, light settings) on 4 vCPUs, summing to 2.5 min.", "r²SCAN single point, 5 runs: from 13 s (12 atoms, 450 k-points) to 27 s (24 atoms, 84 k-points, spin-polarised, light settings) on 16 vCPUs, summing to 98 s.", "r²SCAN relaxation (12 atoms, 200 k-points, 5 steps): 10 s on 16 vCPUs (Intel Xeon).", "r²SCAN single point with band energies (12 atoms, 224 k-points, bands at 198 k-points): 24 s on 16 vCPUs (Intel Xeon).", "Together these used 46 vCPU-minutes."]}}